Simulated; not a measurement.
{"formula": "La3TaO7", "space_group": "P-1", "property": "band gap", "method": {"name": "HSE06, without phonons or spin–orbit coupling, but for the values that name the coupling", "program": "dft"}, "notes": ["HSE06's band edges were sought on its k-mesh, at points where the ground state's bands lie at or near their edges, and where its own levels pointed to a narrower gap. So a place that symmetry doesn't fix is usually taken from those bands, and is only rough.", "The change that spin–orbit coupling makes to the gap is from HSE06 made self-consistent with it.", "Coordinates of k are in the reciprocal axes of the conventional cell."], "values": {"band_gap_eV": 5.16, "gap_type": "indirect, but nearly direct", "valence_top_at": "near k = (0.27, 0.02, 0.03)", "conduction_bottom_at": "zone-boundary point k = (0.5, 0, 0)", "least_direct_gap_eV": 5.18, "least_direct_gap_at": "zone-boundary point k = (0.5, 0, 0)", "band_gap_with_spin_orbit_eV": 5.13, "least_direct_gap_with_spin_orbit_eV": 5.14}, "measured": ["Measured on La3TaO7 (orthorhombic weberite, Cmcm): band gap 4.6 eV."], "structure": {"cell": {"a": 6.676, "b": 6.736, "c": 7.867, "alpha": 73.07, "beta": 89.94, "gamma": 83.23}, "sites": [["La", "2i", 0.2541, 0.4673, 0.3861], ["La", "2i", 0.2564, 0.4738, 0.8802], ["La", "2i", 0.4563, 0.9923, 0.2507], ["Ta", "1a", 0, 0, 0], ["Ta", "1b", 0, 0, 0.5], ["O", "2i", 0.0602, 0.9839, 0.2545], ["O", "2i", 0.0785, 0.6875, 0.0667], ["O", "2i", 0.079, 0.6864, 0.5893], ["O", "2i", 0.2804, 0.0662, 0.9556], ["O", "2i", 0.2797, 0.068, 0.5109], ["O", "2i", 0.4377, 0.3534, 0.1622], ["O", "2i", 0.4496, 0.3666, 0.6586]], "relaxed_in": "r²SCAN", "starting_structure": "a guess, made by putting other elements into another crystal's structure, and relaxing or resizing it with learned potentials"}, "ground_state": {"method": "r²SCAN", "program": "dft", "energy_above_hull_meV_per_atom": 9, "band_gap_eV": 4.11, "band_gap_with_spin_orbit_eV": 4.07, "magnetic_order": "none"}, "notes_on_the_results": {"notes": ["At their nearest, the two edges' k-points lie 0.22 Å⁻¹ apart.", "The remaining notes are on the crystal's structure and ground state.", "The crystal lies 9 meV per atom above another structure of this formula, one from the Materials Project in space group Cmcm."], "on_the_method": {"known_error": "In our tests on 35 oxides of early transition metals to which it gave over 4 eV, HSE06's gap was always wider than the measured one, mostly an edge of absorption, by 1.0 eV on average."}}, "run_times": {"this_property": ["HSE06 single point with band energies, 2 runs (22 atoms, 18 k-points): 28 s (bands at 2 k-points) and 29 s (bands at 7 k-points) on 16 vCPUs (AMD EPYC).", "HSE06+SOC single point with band energies (22 atoms, 18 k-points, bands at 2 k-points): 2.1 min on 32 vCPUs (AMD EPYC).", "Together these used 83 vCPU-minutes."]}}